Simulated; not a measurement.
{"formula": "Cu2CoSnSe4", "space_group": "I-4", "property": "band gap", "method": {"name": "HSE06, without phonons or spin–orbit coupling, but for the values that name the coupling", "program": "dft", "known_error": "In our tests on 44 magnetic insulators of 3d metals, HSE06 missed the measured gap, mostly an edge of absorption, by 0.7 eV on average, and was usually too wide."}, "notes": ["Whether the gap is direct is judged in the zone of the magnetic cell, which is twice as large as the crystal's primitive cell and folds its bands.", "HSE06 can open a false gap in a magnetic chalcogenide, pnictide or intermetallic compound of V, Cr, Fe, Co or Ni that is really a metal, or make a real gap far too wide: in one of our tests three times the measured one.", "That is with the moments along c, and is only an estimate, since a magnet's band edges may be other states in the two methods.", "The remaining notes are on the crystal's structure and ground state.", "r²SCAN can choose the wrong magnetic order, or give one to a crystal that really has none."], "structure": {"cell": {"a": 5.652, "c": 11.325}, "sites": [["Cu", "2a", 0, 0, 0], ["Cu", "2c", 0, 0.5, 0.25], ["Co", "2b", 0, 0, 0.5], ["Sn", "2d", 0, 0.5, 0.75], ["Se", "8g", 0.2354, 0.2633, 0.3824]], "relaxed_in": "r²SCAN", "starting_structure": "a calculated one from the Materials Project"}, "values": {"band_gap_eV": 1.08, "gap_type": "indirect", "least_direct_gap_eV": 1.15, "band_gap_with_spin_orbit_eV": 1.06}, "ground_state": {"method": "r²SCAN", "program": "dft", "energy_above_hull_meV_per_atom": 0, "band_gap_eV": 0.39, "band_gap_with_spin_orbit_eV": 0.38, "magnetic_order": "antiferromagnetic"}, "notes_on_the_results": {"notes": ["The gap with spin–orbit coupling is HSE06's, less the 0.02 eV that the coupling takes from the gap in r²SCAN on this structure."]}, "run_times": {"this_property": ["HSE06 single point with band energies (16 atoms, 24 k-points, bands at 6 k-points, spin-polarised): 2.6 min on 16 vCPUs (Intel Xeon)."]}}